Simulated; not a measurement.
{"formula": "TiTaMn2", "space_group": "Fm-3m", "property": "magnetic ordering temperature, exchange couplings and magnons", "method": {"name": "r²SCAN linear response, with a classical Monte Carlo", "program": "The DFT code and UppASD 6.0.2"}, "notes": ["The spins are turned slightly, with all the electrons free to relax, and the energy is mapped on E = −Σ J e·e over pairs of unit vectors, so a positive J favours parallel spins.", "The Curie–Weiss temperature is much rougher than an ordering temperature, and can have the wrong sign where couplings compete.", "A coupling's neighbours are the number of such pairs that an atom of its first site has, on average.", "The values leave out spin–orbit coupling.", "The remaining notes are on the crystal's structure and ground state.", "r²SCAN can give a metal moments that are too large, or that the real one lacks, and can choose the wrong order."], "caution": "Some of these results are doubtful; see the notes after them.", "structure": {"cell": {"a": 6.019}, "sites": [["Ti", "4a", 0, 0, 0], ["Ta", "4b", 0.5, 0.5, 0.5], ["Mn", "8c", 0.25, 0.25, 0.25]], "relaxed_in": "r²SCAN", "starting_structure": "a calculated one from the Open Quantum Materials Database"}, "values": {"curie_temperature_K": 296, "mean_field_temperature_K": 338, "curie_weiss_temperature_K": 338, "model_keeps_the_order": true, "magnon_bandwidth_meV": 340, "mean_spins_by_hirshfeld_partitioning_μB": {"Mn": 0.67}, "chief_couplings": [{"pair": "Mn–Mn", "distance_Å": 3.01, "neighbours": 6, "J_meV": 6.97}, {"pair": "Mn–Mn", "distance_Å": 4.26, "neighbours": 12, "J_meV": 1.69}, {"pair": "Mn–Mn", "distance_Å": 5.21, "neighbours": 4, "J_meV": 1.34}, {"pair": "Mn–Mn", "distance_Å": 5.21, "neighbours": 4, "J_meV": 0.73}, {"pair": "Mn–Mn", "distance_Å": 6.02, "neighbours": 6, "J_meV": 0.74}, {"pair": "Mn–Mn", "distance_Å": 6.73, "neighbours": 24, "J_meV": 0.43}, {"pair": "Mn–Mn", "distance_Å": 7.37, "neighbours": 24, "J_meV": 0.28}]}, "ground_state": {"method": "r²SCAN", "program": "dft", "energy_above_hull_meV_per_atom": 4, "magnetic_order": "ferrimagnetic"}, "notes_on_the_results": {"notes": ["In this calculation it is a metal. The moments on Ti (0.41 μB) and Ta (0.31 μB) count as induced, and not as spins. Induced moments are by Hirshfeld's partitioning. The spins of Mn are given the atoms' own moments, by Hirshfeld's partitioning, since the DFT code's figure for the moment that turns with each is much smaller, or of the other sign. The magnons depend on that choice, and are rough.", "All of one atom's couplings add up to: Mn +87.4 meV. The model fades them out between 12 and 24 Å, and each sum is of the faded ones, though the chief couplings are given whole.", "In the model this order is stable against every small turn, so no spiral, canting or other order lies lower.", "Moments this small change their size as they turn, which the model leaves out, so the temperatures may be wrong by a factor of two or more.", "The magnons are from linear spin-wave theory without anisotropy, and the stiffness D of ħω = Dq² is 1400 meV Å². That is an exchange stiffness A of 6.4 pJ/m. The stiffness is for the crystal's own net moment, which is 0.47 times the sum of the model's spins. With the two so far apart, neither stiffness is given as a value. The higher magnons would be broadened by the electrons' spin flips. The model holds these small moments at a fixed size, so its magnons may be far off.", "The response is on a k-mesh of 1,728 points, with a smearing of 0.1 eV.", "A metal's distant couplings converge slowly. In our test on 142 metals of up to 16 atoms, by the force theorem, a k-mesh 1.5 times as fine, with the couplings faded out by 36 Å, changed the mean-field temperature by a median 1%. It changed those stiffnesses and magnon speeds that we would give as values by a median 3%, and one in ten by over 14%, and it reversed the order's stability against small turns in 9 of the metals."]}, "run_times": {"this_property": ["r²SCAN single point (4 atoms, 7×7×7 k-mesh, spin-polarised, light settings): 5 s on 4 vCPUs (AMD EPYC).", "r²SCAN single point with exchange couplings (4 atoms, 12×12×12 k-mesh, spin-polarised): 9.7 min on 4 vCPUs (Intel Xeon).", "UppASD, classical Heisenberg Monte Carlo temperature scan with the model's ground state and spin waves (2 spins and 2,102 couplings per cell, supercells of some thousands of spins): 8.8 min on 4 vCPUs (AMD EPYC).", "Together these used 74 vCPU-minutes."]}}